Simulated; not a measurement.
{"formula": "Ag2CdSnS4", "space_group": "I-42m", "property": "point defect", "of": {"defect": "V on Sn's site"}, "method": {"name": "HSE06 supercell at one k-point, with the atoms held where r²SCAN+rVV10 left them after a search in PBEsol, and corrected for its size", "program": "VASP 6.6.1, with our DFT code for the band gap and the permittivities, and pydefect 0.10.1 for the correction", "known_error": "Twelve levels of V to Ni in five semiconductors, none an oxide or halide, lay 0.2 eV too near the valence band on average and up to 0.75."}, "notes": ["Charges from +1 to −1 were calculated, in a supercell of 48 atoms whose images lie 10.8 Å apart. There, at one mean-value k-point, away from Γ, VASP relaxed eleven defect structures with PBEsol, and then, with r²SCAN+rVV10, the best at each charge that the defect held. A relaxation stops, often at its first step in the second functional, once it is predicted to gain under 4 meV more in the first or 8 meV in the second, and that gain is counted. One that runs out of steps may have up to 50 meV left. The size correction (after Kumagai and Oba) uses a static permittivity of 9.0 to 10.2 by axis.", "Where V has a partly filled d or f shell, its levels are less sure, since its structures and spins are r²SCAN's, and a hybrid too can misplace such a shell.", "Only the nearest neighbours are listed, so longer bonds may be left out.", "The remaining notes are on the crystal's structure and ground state.", "r²SCAN+rVV10 puts Cu's and Ag's filled d levels too high, so such a compound's gap is typically 0.6 to 1.1 eV too narrow, and can close."], "caution": "The crystal's structure or ground state is in some doubt; see the notes after the results.", "values": {"host_band_gap_eV": 1.31, "stable_charges": [1, 0, -1], "transition_levels": [{"charges": "+1/0", "above_valence_band_eV": 0.14, "below_conduction_band_eV": 1.17}, {"charges": "0/-1", "above_valence_band_eV": 0.91, "below_conduction_band_eV": 0.4}]}, "structure": {"cell": {"a": 5.705, "c": 11.887}, "sites": [["Ag", "4d", 0, 0.5, 0.25], ["Cd", "2a", 0, 0, 0], ["Sn", "2b", 0, 0, 0.5], ["S", "8i", 0.24, 0.24, 0.3784]], "relaxed_in": "r²SCAN+rVV10", "starting_structure": "a calculated one from the Alexandria database"}, "ground_state": {"method": "r²SCAN+rVV10", "program": "our DFT code", "energy_above_hull_meV_per_atom": 13, "magnetic_order": "none"}, "notes_on_the_results": {"notes": ["VASP then ran HSE06 on four of the defect's structures and on the perfect cell, with the atoms held. Those are the states that were stable in r²SCAN or might become so, and the hybrid hasn't tested any other charge. The valence-band top is the perfect cell's highest level, moved by r²SCAN's step from its k-point to the true top, and the gap of 1.3 eV is HSE06's by our DFT code. These values leave out spin–orbit coupling, which narrows the ground state's gap by 0.03 eV.", "As the Fermi level rises through the gap, the defect's charge goes from +1 to 0, then −1. (+1/0) lies 0.14 eV above the valence-band top and 1.17 eV below the conduction-band bottom. (0/−1) lies 0.91 eV above the valence-band top and 0.40 eV below the conduction-band bottom.", "Counting from the valence-band top, the study from r²SCAN+rVV10's energies, in the same gap, has (+1/0) at 0.58 eV; (0/−1) at 1.30 eV.", "At a charge of +1, it has 4 S at 2.19 Å, where Sn had 4 S at 2.42 Å. At a charge of 0, with one unpaired electron and 82% of the atoms' spin on one V, it has 4 S at 2.22 Å, where Sn had 4 S at 2.42 Å. At a charge of −1, with two unpaired electrons and 92% of the atoms' spin on one V, it has 4 S at 2.31 Å, where Sn had 4 S at 2.42 Å.", "The remaining notes are on the crystal's structure and ground state.", "Another structure of this formula, one from OQMD in space group Pc, lies 7 meV per atom below the crystal."]}, "run_times": {"this_property": ["Our DFT code, r²SCAN single point, 2 runs (8 atoms): 8 s (75 k-points) and 12 s (200 k-points) on 4 vCPUs (AMD EPYC).", "Our DFT code, r²SCAN single point with band energies, 3 runs (8 atoms): from 11 s (5×5×5 k-mesh, bands at 4 k-points) to 25 s (147 k-points, bands at 70 k-points) on 4 vCPUs (AMD EPYC), summing to 48 s.", "Our DFT code, HSE06 single point with band energies (8 atoms, 75 k-points, bands at 1 k-point): 40 s on 16 vCPUs (AMD EPYC).", "Our DFT code, r²SCAN DFPT Γ-point phonons, permittivity and Born charges with their ground state (8 atoms, 200 k-points, 600-point k-mesh for the density and further k-points of its own for the field's response): 59 s on 16 vCPUs (AMD EPYC).", "pydefect, finite-size charge corrections, 18 runs: 2 to 5 s each on 4 vCPUs (AMD EPYC), summing to 51 s.", "Its runs, timed or not, include those on the perfect crystal, and the semilocal search for the defect's structures."]}}